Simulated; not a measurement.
{"formula": "Cs2CdPH", "space_group": "P2_1/m", "property": "Bader charges", "method": {"name": "r²SCAN+rVV10, with Bader's analysis of the density", "program": "our DFT code", "known_error": "In our tests on over 100 crystals, our DFT code's and VASP's mean charges of an element differed by 0.01 e in the median, and by about 0.3 e at most, in perchlorates, where our DFT code's match a calculation with all the electrons."}, "notes": ["A Bader charge is not an oxidation state: in a salt it's usually smaller, and in an alloy it also counts how the atoms share the space.", "Our own script averages the atoms' charges, and gives any maximum of the density on a bond between two like atoms of a non-metal or metalloid to those atoms.", "The remaining notes are on the crystal's structure and ground state.", "The gap in r²SCAN+rVV10 is typically 20 to 30% too narrow, by our tests."], "values": {"mean_charges_e": {"Cs": 0.73, "Cd": 0.38, "P": -1.29, "H": -0.55}, "mean_basin_volumes_Å3": {"Cs": 40.3, "Cd": 25.4, "P": 39.7, "H": 13.6}}, "structure": {"cell": {"a": 7.664, "b": 4.372, "c": 10.094, "beta": 109.47}, "sites": [["Cs", "2e", 0.1685, 0.25, 0.4034], ["Cs", "2e", 0.2168, 0.25, 0.9465], ["Cd", "2e", 0.5347, 0.25, 0.7448], ["P", "2e", 0.6374, 0.25, 0.289], ["H", "2e", 0.7953, 0.25, 0.8182]], "relaxed_in": "r²SCAN+rVV10", "starting_structure": "a calculated one from the Alexandria database"}, "ground_state": {"method": "r²SCAN+rVV10", "program": "our DFT code", "energy_above_hull_meV_per_atom": 32, "magnetic_order": "none"}, "run_times": {"this_property": ["Our DFT code, r²SCAN+rVV10 single point with Bader charges (10 atoms, 120 k-points): 17 s on 16 vCPUs (Intel Xeon)."]}}